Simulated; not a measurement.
{"material": "amorphous Hf₆₇Y₃₃ oxynitride with 22% N", "nominal_atomic_percent": {"Hf": 25.25, "N": 13.71, "O": 48.6, "Y": 12.44}, "how_its_cells_were_made": "The learned potential PET-MAD-S 1.6 cooled 6 melts of about 100 atoms (starting temperature 4300 to 4500 K) at 96 to 290 K/ps, with its pressure corrected to DFT's, to 45% of their starting temperature, and then to 300 K in a few ps. VASP, in r²SCAN+rVV10 without spin, then relaxed each glass's atoms and volume at 0 K. Springs kept the hot anions from pairing. So fast a quench leaves more disorder than a real glass has, and the composition may really crystallise or unmix.", "cell": "Number 6 of 6. One cell's values scatter about the glass's.", "atoms_in_the_cell": {"Hf": 26, "N": 14, "O": 49, "Y": 12}, "structure": {"method": "A learned potential's quench, last relaxed in r²SCAN+rVV10 by our DFT code.", "cubic_cell_side_angstrom": 11.021, "positions_angstrom": {"Hf": [[7.8, 0.7, 7.4], [2.81, 7.31, 3.86], [0.05, 10.88, 7.94], [7.89, 8.86, 8.41], [1.78, 0.81, 10.76], [7.27, 3.3, 10.31], [7.81, 8.57, 0.9], [9.76, 3.14, 7.86], [0.17, 7.56, 6.8], [5.68, 2.61, 2.25], [5.04, 5.11, 4.56], [0.27, 1.51, 4.96], [2.01, 2.77, 8.07], [7.7, 5.38, 2.18], [2.59, 6.87, 0.75], [8.16, 0.07, 2.85], [8.83, 6.22, 9.78], [7.56, 2.87, 5.05], [8.75, 8.17, 4.4], [9.88, 2.59, 2.37], [4.35, 1.49, 5.2], [5.64, 6.77, 9.82], [0.28, 9.9, 2.39], [11.01, 4.17, 10.92], [4.03, 3.91, 10.56], [9.39, 0.54, 10.76]], "N": [[9.47, 4.56, 1.75], [10.7, 2.1, 0.52], [7.76, 2.12, 3.15], [4.8, 3.05, 4.01], [6.29, 1.62, 6.11], [0.85, 8.22, 1.28], [0.49, 2.82, 6.61], [1.56, 5.04, 0.95], [7.07, 4.96, 4.12], [10.18, 0.7, 3.33], [8.99, 4.23, 9.61], [5.51, 5.0, 6.53], [9.32, 10.14, 1.29], [8.39, 7.36, 2.55]], "O": [[4.23, 5.93, 10.98], [1.96, 7.83, 5.76], [6.56, 10.09, 7.49], [2.43, 2.6, 10.26], [5.33, 2.29, 10.04], [1.2, 6.07, 3.6], [10.5, 8.81, 3.88], [1.76, 0.17, 1.62], [3.81, 5.71, 2.95], [3.37, 4.28, 8.53], [7.5, 2.47, 8.38], [0.29, 3.25, 3.7], [2.29, 7.67, 10.0], [9.77, 1.27, 8.67], [9.03, 1.64, 6.04], [4.48, 7.45, 8.36], [7.36, 6.49, 0.23], [3.67, 8.06, 2.01], [5.08, 0.88, 1.68], [8.91, 4.15, 6.28], [7.82, 10.8, 9.52], [0.17, 10.58, 10.15], [1.01, 9.06, 8.06], [2.78, 4.86, 5.26], [2.1, 9.32, 3.53], [3.53, 10.67, 10.59], [2.24, 1.21, 4.65], [1.02, 5.91, 7.25], [4.51, 7.28, 5.03], [0.4, 3.7, 9.02], [8.9, 8.43, 10.2], [3.92, 9.92, 6.91], [3.6, 2.16, 6.92], [6.18, 8.73, 10.28], [5.92, 4.67, 9.53], [9.92, 6.71, 5.44], [6.69, 10.01, 1.63], [7.53, 7.98, 6.1], [7.66, 9.9, 4.34], [9.28, 9.95, 7.45], [6.54, 4.05, 1.09], [4.47, 10.63, 4.35], [7.75, 1.61, 0.38], [7.26, 6.84, 8.52], [3.92, 3.29, 1.41], [10.5, 6.27, 10.83], [0.39, 10.8, 6.01], [9.78, 7.26, 8.24], [1.78, 0.77, 8.55]], "Y": [[7.58, 5.87, 6.47], [0.18, 8.31, 10.18], [5.37, 3.19, 7.76], [3.3, 9.27, 8.83], [3.34, 6.05, 7.04], [5.66, 9.22, 5.68], [2.35, 10.07, 5.51], [2.45, 4.04, 2.87], [0.47, 4.82, 5.39], [5.88, 0.11, 10.77], [10.71, 6.55, 2.16], [3.69, 10.23, 2.22]]}}, "density": {"method": "The volume that VASP's r²SCAN+rVV10 gave after the learned potential's quench.", "known_error": "It was 4% from the measured density (root mean square) in 45 oxide glasses and dense films.", "g_per_cm3": 8.3}, "thermal_conductivity": {"method": "Calculated by the harmonic theory of Allen and Feldman, in r²SCAN+rVV10 without spin, by our plane-wave PAW DFT code. That relaxed the cell's atoms again at its volume, to 0.003 eV/Å, and found its force constants by perturbation theory, at 500 eV and Γ. They were interpolated to 4×4×4 wavevectors, with the long-ranged forces of the Born charges. A mode's diffusivity sums its couplings to the others by the heat flux, and we gave that sum's delta function a Gaussian's standard deviation of 1.1 meV, which is four spacings of the lower half of the modes. The modes have Bose–Einstein statistics, and the structure is frozen at every temperature. Anharmonicity, the long free paths of sound waves, any electrons' heat and a film's interfaces are left out.", "known_error": "It usually reads low, and it failed its check on films. For about 55 bulk oxide glasses at room temperature, it gave a median 0.8 of the measured value, and 0.65 to 1.1 for eight in ten. About a quarter of those were measured as diffusivities, which we multiplied by our own heat capacities. For 19 oxide and nitride films the median was 0.8 too, but that range was 0.5 to 1.6, and it predicted the changes between one laboratory's films no better than assuming none. In–Zn and In–Ga–Zn oxides read 0.45 to 0.75, and no oxide of Hf or Zr could be checked. Other temperatures are nearly unchecked, and the cold values can be much lower still, as Si₃N₄'s was at 100 K.", "at_300_k_w_per_m_k": 0.791, "along_x_y_and_z_at_300_k_w_per_m_k": [0.765, 0.822, 0.786], "by_temperature_w_per_m_k": {"100 K": 0.41, "150 K": 0.552, "200 K": 0.659, "250 K": 0.736, "300 K": 0.791, "400 K": 0.86, "500 K": 0.898, "600 K": 0.92}}, "dielectric_response": {"method": "Perturbation theory in r²SCAN+rVV10 by our DFT code, on a shifted 2×2×2 mesh, with the ions' part from the harmonic modes at Γ. One soft mode can dominate that part in a cell.", "known_error": "These weren't themselves checked against measurements. In 356 oxide cells both constants were a median 2% above those of a method in VASP, whose static constant erred by about 25% against measured oxides. That one was 1.6 to 1.8 times too high for five of nine films with much La or Zr, and only 0.4 to 0.6 of the four highest measured constants, those of Nb₂O₅, SrTa₂O₆, LaLuO₃ and a bismuth borate.", "electronic_dielectric_constant": 4.88, "static_dielectric_constant": 22.2, "mean_born_charges_e": {"Hf": 4.76, "N": -3.14, "O": -2.57, "Y": 3.84}}, "notes_on_the_results": {"remarks": ["1 of the 6 melts showed Bragg peaks at first, and ended amorphous only when cooled again, faster."]}, "run_times": ["r²SCAN+rVV10 relaxation, perturbation theory with a field and Allen–Feldman sums in our DFT code (101 atoms): 893 s on 16 vCPUs (AMD EPYC)."]}